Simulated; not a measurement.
{"step": "Zn(C2H5)2* → Zn(C2H5)* + C2H5*", "covered_by": "(Cp)*, 4 in the cell, or 2.3 a nm²", "abbreviations": {"Cp": "cyclopentadienyl, C5H5"}, "face": "Mo(110)", "about": "Part of a network of reactions for the thermal atomic layer deposition of Mo on itself. The slab was cut from the crystal at rev-vdW-DF2's lattice (a = 3.149 Å), and is 6.7 Å thick, with its lowest 50% of atoms held. In rev-vdW-DF2's tests of this slab with Cl, CO and an adatom, a finer k-mesh than the energies' moved an energy of adsorption by up to 0.03 eV (1.5%), a wider cell (where the site was the same) by 0.02 eV (0.8%), and more held layers by 0.02 eV (0.9%), where the percentages are of those energies' mean size. ", "method": "Plane-wave PAW DFT in our DFT code. rev-vdW-DF2 made the structures and vibrations, from starts that learned potentials proposed, and r²SCAN+rVV10, optB88-vdW and RPBE are single points on those structures. optB88-vdW is close kin to rev-vdW-DF2, so their agreement shows little. RPBE has no dispersion, so it binds large fragments too weakly, to the slab and to each other. A star marks what is adsorbed. Energies are electronic, with no zero-point energy unless they say so. PET-MAD ran with D3 dispersion. The slab is Mo100, with its lowest 50 atoms held, in a cell of 1.75 nm² by 25 Å, with a dipole correction. Its k-mesh is 2×2 shifted for structures and 3×3 for energies, which are extrapolated from a Gaussian smearing of 0.2 eV. Each energy had a search for lower electronic states. rev-vdW-DF2's also tested for a magnet, and the other methods have spin only where it found one. In a bond or a structure the slab's atoms are marked (s) and the layer's (l), and z is from the slab's highest atom under the layer alone. Atoms count as bonded within 1.22 times the sum of their covalent radii plus 0.1 Å, and hollows of different stacking aren't told apart. Wavenumbers are with the slab held still, so by the reduced mass the stretch of a bond to one of its atoms is too low, by up to about half where that atom is much the lighter. The layer is held still too, so the stretch of a heavy atom's bond to one of its light atoms can be several times too low. The layer's copies are spectators, and whatever the equation names is added to them. Every structure has that same count, which stay whole on the slab but are arranged anew, and its energy is taken against the layer alone, as its own search arranged it, which needn't be the lowest way. What is added can squeeze the spectators into the rest of a small cell, which can cost more than on a wide face at this coverage. Only a metal atom that is added, bare or in a complex, may bond to spectators, and not if one of its ligands is their like. Any other bond to one counts as another species, and so as another step. Whether such a layer would form, or last at a process's temperature, isn't tested here. Each reactant and product is at its lowest found, in a cell of its own with the whole layer. But Zn(C2H5)2* was sought by landing the free molecule, so a lower form may lie behind a barrier. A path may pass through such a form, and the values still count from the given one.", "the_layer_alone_in_rev-vdW-DF2": {"copies_by_their_bonds": {"C to 1 Mo; C to 2 Mo (×4)": 4}}, "search": "The learned potential PET-MAD began 18 scans and 40 guesses with the bonds half made, tried tops in 112 further arrangements of the spectators, and refined the lowest. DFT tried 4 of its lowest paths, and a lower one may exist. Moves between sites, of the spectators too, are taken to be faster than the step.", "known_errors": ["Against 15 barriers of small molecules on Ru, Rh, Ir and NiAl, derived from measurements (three are those of functionals that match molecular beams, one of them RPBE), the mean absolute error was 0.41 eV (46% of the mean size) in rev-vdW-DF2, 0.50 (55%) in r²SCAN+rVV10, 0.35 (39%) in optB88-vdW and 0.16 (18%) in RPBE. On average rev-vdW-DF2 put the 7 from the gas 0.56 eV (77%) too low, the 5 splittings on the surface 0.29 eV (31%) too low and the 3 recombinations 0.28 eV (22%) too high. In rev-vdW-DF2, 29 differences between them of over 0.2 eV (0.87 on average) were 58% off, and 86% had the right sign. So rev-vdW-DF2 missed our pass mark (0.2 eV and 25%, with differences under 50% off and 85% right in sign). RPBE met it. Trends between faces are barely tested. No measured case had a halogen, a precursor or a large ligand, or was on Mo or a silicide.", "In all 26 whole reactions that were checked against tabulated enthalpies (of metal halides, carbonyls and RuO₄), all four methods put the way from the gaseous precursor to the film too far uphill, by a mean 1.6 to 1.9 eV a molecule (47% to 57% of the mean size). Their spread doesn't show this error, and how it's shared among the steps is unknown.", "That check is of clean faces. Among spectators only two values were checked, water's binding among O on Ru and CO's barrier to burning among O on Rh (with 0.44 of a layer, against the measured 0.5), and the mean absolute error was 0.18 eV (20% of the mean size) in rev-vdW-DF2, 0.33 (37%) in r²SCAN+rVV10, 0.18 (21%) in optB88-vdW and 0.27 (30%) in RPBE. These are too few for a pass.", "A lower arrangement may exist. A fragment that is no step's reactant has seldom had such a start.", "Of 161 random states and tops on covered faces, a search twice as long from another seed found one lower by over 0.1 eV for 29 (18%), by 1.12 eV at most, and only a higher one for 25. It found one for 1 of the 2 that had none.", "In 14 random cases with no spin in the narrower cells, VASP's r²SCAN+rVV10 gave the saddles' heights over their two ends within 0.008 eV of this program's on average (1.0% of their mean size), and 0.04 eV at worst."], "outcome": "In DFT a rough band between a minimum of the reactants and one of the products showed no saddle above both, so the top is the highest minimum on it.", "top_above_the_reactants_eV": {"covered": {"rev-vdW-DF2": 0.09, "r²SCAN+rVV10": 0.06, "optB88-vdW": 0.1, "RPBE": 0.18, "range": "0.12 eV, 112% of their mean size (0.04 eV without RPBE)"}, "clean": {"rev-vdW-DF2": 0.04, "r²SCAN+rVV10": 0.09, "optB88-vdW": 0.01, "RPBE": -0.08}}, "top_above_the_free_molecule_eV": {"covered": {"rev-vdW-DF2": -1.42, "r²SCAN+rVV10": -1.75, "optB88-vdW": -1.5, "RPBE": 0.47, "range": "2.22 eV, 173% of their mean size (0.33 eV without RPBE)", "signs": "differ, but only by RPBE's"}, "clean": {"rev-vdW-DF2": -1.65, "r²SCAN+rVV10": -1.93, "optB88-vdW": -1.7, "RPBE": -0.53}}, "rise_of_the_top_from_the_clean_face_eV": {"rev-vdW-DF2": 0.23, "r²SCAN+rVV10": 0.18, "optB88-vdW": 0.19, "RPBE": 1.0, "range": "0.82 eV, 205% of their mean size (0.05 eV without RPBE)", "signs": "agree"}, "entrance": "PET-MAD pressed the molecule through the layer onto the slab and lifted it off in several ways, and DFT relaxed only the highest point of the lowest one or two, with the height of its centre held and springs that keep its bonds from stretching far, which can raise it. A point whose layer then moved by over 0.8 Å is passed over, so the easiest way in may be lower. It lay 5.1 Å from the slab, and at -0.22 eV against the free molecule in rev-vdW-DF2. So no clear barrier over the gas was seen, but the potential may hide one further in.", "rates": {"about": "By transition-state theory, at kT/h over the highest in free energy of the top and the two sides, with no tunnelling, diffusion or count of equivalent paths. Where two fragments meet, a constant is per site, and is to be multiplied by both coverages. The adsorbate's atoms vibrate harmonically on a rigid slab, with imaginary modes and those under 50 cm⁻¹ raised to that, which understates the entropy of what is loosely bound. They leave out the layer's own vibrations and the entropy of its arrangements. The products apart have no energy here, so no rise to them is counted.", "°C": [200, 300, 400], "forward": {"rev-vdW-DF2_zero_point_change_to_the_top_eV": -0.03, "rev-vdW-DF2_prefactor_over_the_top_at_300_°C_per_s": "3.3e+13", "log10_rate_constant_per_s": {"rev-vdW-DF2": [12.7, 12.9, 13.1], "r²SCAN+rVV10": [13.0, 13.1, 13.1], "optB88-vdW": [12.6, 12.9, 13.0], "RPBE": [11.8, 12.1, 12.4], "range": [1.2, 1.0, 0.7], "range_without_RPBE": [0.4, 0.2, 0.1]}}, "from_the_gas": {"about": "Of an ideal gas that is trapped at every collision, and then either leaves or takes this step, on 15 sites a nm². It assumes a free way to where the path begins, which may be a ready hole in the layer, so the real chance may be orders of magnitude lower.", "collisions_per_site_and_s_at_10_Pa": [7300.0, 6600.0, 6100.0], "log10_chance_per_collision_if_the_way_in_is_free": {"rev-vdW-DF2": [0.0, 0.0, 0.0], "r²SCAN+rVV10": [0.0, 0.0, 0.0], "optB88-vdW": [0.0, 0.0, 0.0], "RPBE": [-8.7, -7.7, -7.0], "range": [8.7, 7.7, 7.0], "range_without_RPBE": [0.0, 0.0, 0.0]}}}, "in_rev-vdW-DF2": {"apart": {"Zn(C2H5)2*": "Zn to 4 Mo; C to 1 Mo", "C2H5*": "C to 3 Mo; H to 1 Mo (×2); C to 1 Mo"}, "along_the_path": {"before": {"eV_against_the_top_on_the_structures_mesh": 0.0, "parting_Zn1–C9_Å": 2.31, "bonded": "Zn to 4 Mo; C to 1 Mo"}, "top": {"eV_against_the_top_on_the_structures_mesh": 0.0, "parting_Zn1–C9_Å": 2.31, "bonded": "Zn to 4 Mo; C to 1 Mo"}, "after": {"eV_against_the_top_on_the_structures_mesh": -0.73, "parting_Zn1–C9_Å": 5.04, "bonded": "Zn to 3 Mo; C to 3 Mo; C to 1 Mo; H to 1 Mo"}}, "at_the_top": {"bonds_to_the_slab_Å": {"Zn1–Mo(s)": [2.62, 2.69, 3.04, 3.12], "C9–Mo(s)": [2.34]}, "own_bonds_Å": {"Zn1–C2": 2.0, "C2–C5": 1.53, "Zn1–C9": 2.31, "C9–C12": 1.53}, "bader_charge_e": -0.52, "bader_charges_e": {"Zn1": 0.33, "C2": -0.26, "C5": 0.04, "C9": -0.36, "C12": 0.02}, "work_function_eV": {"the_layer_alone": 3.47, "with_it": 3.73}, "wavenumbers_cm-1": "38 47 55 62 91 100 105 146 192 197 200 223 274 299 404 466 572 833 884 919 923 968 993 1122 1126 1179 1207 1334 1340 1347 1394 1398 1420 1427 1432 2746 2830 2835 2891 2900 2903 2931 2947 2965 2975", "to_the_nearest_spectators_Å": ["H10–H(l) 1.92", "H7–H(l) 2.30", "H6–H(l) 2.69"], "structure_Å": "Zn1 0.00 0.00 2.07; C2 -0.79 -0.59 3.82; H3 -1.12 0.34 4.32; H4 0.03 -1.00 4.43; C5 -1.94 -1.58 3.74; H6 -2.75 -1.22 3.08; H7 -1.62 -2.55 3.30; H8 -2.39 -1.80 4.73; C9 1.41 1.81 2.38; H10 2.48 1.98 2.15; H11 1.49 1.04 3.19; C12 0.77 3.06 2.99; H13 0.71 3.90 2.25; H14 1.33 3.45 3.86; H15 -0.26 2.86 3.32; Mo(s) -0.75 -1.16 -0.15; Mo(s) -1.60 1.43 -0.09; Mo(s) 1.95 -1.08 -0.12; Mo(s) 1.05 1.48 0.09; H(l) 3.51 3.56 2.51; H(l) -0.30 -4.25 2.50; H(l) -4.81 -2.83 2.46"}}, "notes": ["Some of the clean face's values are from a cell of another width.", "Where a top lies below the reactants or the products, the barrier is only the rise to the higher of those.", "In RPBE the reactant lies above the free molecule at this structure, so barriers and rates from that state mean little there."], "doubts": ["Some of these results are doubtful; see the notes after them."], "notes_on_the_results": {"doubts": ["In rev-vdW-DF2 1 of 5 starts of Zn(C2H5)2* on the clean face didn't stay as they were. The lowest of those became Zn(C2H5)* + C2H5*, 0.85 eV below the given state, which may be short-lived.", "On PET-MAD 19 of 112 starts of Zn(C2H5)2* on the clean face broke up, so it may split as it lands. Its state is only the lowest that stayed whole.", "Another path has a saddle in rev-vdW-DF2, at +0.03 eV from this top."]}, "run_times": ["a search for a fragment's layers with the learned potential PET-MAD (190 atoms): 2,971 s on 16 vCPUs (AMD EPYC).", "anneals by molecular dynamics, and relaxations with a learned potential, and not DFT (140 atoms): 164 s on one shared H100.", "relaxations with a learned potential, and not DFT (140 atoms): 1 s on one shared H100.", "rev-vdW-DF2 relaxation of a slab in our DFT code, 4 runs (140 atoms): 162 to 389 s each on 16 vCPUs (AMD EPYC).", "rev-vdW-DF2 single point on a slab in our DFT code, with a search for lower electronic states, 2 runs (140 atoms): 88 to 511 s each on 16 vCPUs (AMD EPYC).", "a search for a fragment's poses with the learned potential PET-MAD (115 atoms): 2,025 s on 16 vCPUs (Intel Xeon).", "a search for a step's saddles with the learned potential PET-MAD, 2 runs (115 to 155 atoms): 1,047 to 2,701 s each on 16 vCPUs (AMD EPYC, Intel Xeon).", "a search for a fragment's poses among spectators with the learned potential PET-MAD (155 atoms): 1,407 s on 16 vCPUs (Intel Xeon).", "rev-vdW-DF2 search for a saddle and its ends in our DFT code, with the learned potential PET-MAD choosing the steps (155 atoms): 14,839 s on 16 vCPUs (Intel Xeon).", "r²SCAN+rVV10 single point on a slab in our DFT code, with a search for lower electronic states, 2 runs (140 to 155 atoms): 330 to 509 s each on 16 vCPUs (AMD EPYC, Intel Xeon).", "optB88-vdW single point on a slab in our DFT code, with a search for lower electronic states, 2 runs (140 to 155 atoms): 108 to 167 s each on 16 vCPUs (AMD EPYC).", "RPBE single point on a slab in our DFT code, with a search for lower electronic states, 2 runs (140 to 155 atoms): 78 to 140 s each on 16 vCPUs (AMD EPYC, Intel Xeon).", "a run of our DFT code that needed more memory (155 atoms): 419 s on 16 vCPUs (Intel Xeon).", "rev-vdW-DF2 single point on a slab in our DFT code, with a search for lower electronic states (155 atoms): 789 s on 32 vCPUs (Intel Xeon).", "rev-vdW-DF2 force constants of an adsorbate by finite differences in our DFT code, 3 runs (155 atoms): 1,578 to 2,060 s each on 16 vCPUs (Intel Xeon)."]}